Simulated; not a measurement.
{"formula": "BiMg2VO6", "space_group": "Pnma", "property": "the electronic and static permittivities, Born charges and optical vibrations at Γ", "method": {"name": "the dielectric response, starting from the crystal as relaxed in PBE+U (U = 2.4 eV on V)", "program": "our DFT code", "run_in": "PBE+U", "as_run": ["Our DFT code calculated the response to a field and the vibrations at Γ by perturbation theory in PBE+U, for the relaxed crystal."], "by_quantity": ["birefringence: PBE+U, of the electrons alone, at long wavelengths; in size", "refractive index: PBE+U, of the electrons alone, at long wavelengths"], "in_general": "Perturbation theory gives the electronic permittivity and, except in most magnets, the Born charges. Where it can't take the ground state's functional, another stands in. Harmonic vibrations give the ions' part. Against measurements, r²SCAN's electronic permittivity was typically 5% off (HSE06's 2%), at worst 31% high or 66% low, and the top frequency 3%. Across 120 crystals, r²SCAN's static permittivity was typically 4% off below 20, and 21% above. Our DFT code gives the electrons' response and force constants. A repeat uses VASP. Our own scripts take slopes where runs give only forces or Berry phases, impose symmetry and sum rules, find the modes, and apply Gonze and Lee's formulas."}, "notes": ["Our DFT code calculated the response to a field and the vibrations at Γ by perturbation theory in PBE+U, for the relaxed crystal."], "structure": {"cell": {"a": 12.451, "b": 5.511, "c": 7.998}, "sites": [["Bi", "4c", 0.0907, 0.25, 0.0136], ["Mg", "4c", 0.4044, 0.25, 0.1865], ["Mg", "4c", 0.4145, 0.25, 0.8], ["V", "4c", 0.1989, 0.25, 0.4787], ["O", "4c", 0.2578, 0.25, 0.2873], ["O", "4c", 0.2945, 0.25, 0.6306], ["O", "8d", 0.0077, 0.5025, 0.8283], ["O", "8d", 0.1187, 0.509, 0.4921]], "relaxed_in": "PBE+U (U = 2.4 eV on V)", "starting_structure": "a calculated one from the Materials Project"}, "values": {"electronic_permittivity": 3.98, "static_permittivity": 13.1, "refractive_index": 1.994, "birefringence": 0.165, "lowest_optical_vibration_at_Γ_in_cm⁻¹": 33, "highest_vibration_at_Γ_without_the_longitudinal_shift_in_cm⁻¹": 937, "highest_vibration_at_Γ_with_the_longitudinal_shift_in_cm⁻¹": 937}, "notes_on_the_results": {"notes": ["Electronic permittivity ε∞, with the ions held: 3.78 along a, 4.41 along b and 3.74 along c, with a mean of 3.98. Well below the gap and above the vibrations, the mean gives a refractive index of 1.994, and the birefringence is 0.165.", "Born charges in e, as means over directions, with their range over an element's sites: Bi +3.39, Mg +2.38, V +3.40, O −2.05 to −1.70.", "Static permittivity, with the ions free and the cell held: 8.61 along a, 20.3 along b and 10.5 along c, with a mean of 13.1. Of the 9.16 that the ions add to the mean, 2.76 comes from the vibration at 60 cm⁻¹ (kinetic energy 40% O, 38% Bi and 18% V) and 1.08 from that at 284 cm⁻¹ (82% O and 17% Mg). The polar vibrations' mean frequency, weighted by what each adds and taken over inverse squares, is 94 cm⁻¹.", "Optical vibrations at Γ, without the longitudinal shift, run from 33 to 937 cm⁻¹, and number 117. The lowest one's kinetic energy is 84% Bi, and the highest one's 78% O and 20% V. With the field that a long polar wave brings, the polar vibrations reach 932 cm⁻¹ at most, so the highest frequency is still the 937 of one that isn't polar."]}, "run_times": {"this_calculation": ["Our DFT code, PBE+U DFPT Γ-point phonons, permittivity and Born charges with their ground state (40 atoms, 16 k-points, 72-point k-mesh for the field's response in a reduced basis): 17 min on 16 vCPUs (AMD EPYC)."]}}